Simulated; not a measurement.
{"formula": "Ag3ThBr8", "space_group": "R-3m", "property": "magnetocrystalline anisotropy and orbital moments", "method": {"name": "r²SCAN with spin–orbit coupling, by second variation with a local stand-in for r²SCAN's exchange–correlation kernel in the spins' response", "program": "dft", "known_error": "On 20 ferromagnetic metals in our tests, given their measured structures and orders, it had the measured easy direction for 15 and the anisotropy constant within a factor of two for 10, but another order can reverse its sign."}, "notes": ["These values belong to the calculated collinear order, which may well not be the real one, and another order would have others.", "The finest k-mesh has 1,000 points, with 194 empty bands and a smearing of 0.1 eV.", "An element's sites are numbered as they come in the structure.", "The remaining notes are on the crystal's structure and ground state.", "Without a U, r²SCAN+rVV10 can turn an insulating oxide or halide with moments into a metal.", "r²SCAN+rVV10 can give a metal moments that are too large, or that the real one lacks, and can choose the wrong order."], "caution": "The crystal's structure or ground state is in some doubt; see the notes after the results.", "structure": {"cell": {"a": 8.045, "c": 19.033}, "sites": [["Ag", "9d", 0.5, 0, 0.5], ["Th", "3b", 0, 0, 0.5], ["Br", "6c", 0, 0, 0.238], ["Br", "18h", 0.1637, 0.8363, 0.5899]], "relaxed_in": "r²SCAN+rVV10", "starting_structure": "a calculated one from the Alexandria database"}, "values": {"anisotropy_constant_MJ_per_m3": null}, "ground_state": {"method": "r²SCAN+rVV10", "program": "dft", "energy_above_hull_meV_per_atom": 47, "magnetic_order": "ferromagnetic", "kind_of_order_is_decided_in_this_method": false}, "notes_on_the_results": {"notes": ["None of the figures below is given as a value, since it is an oxide or a halide that comes out as a metal, which is often false and then spoils the anisotropy.", "Spin–orbit coupling is added to the collinear state by second variation. In r²SCAN the spin moments within atomic spheres are Ag 0.12, Br1 0.16, Br2 0.03 μB.", "The spins come out lying in the plane at right angles to [−0.03 0.03 1]. Along [−0.03 0.03 1] they cost 0.027 meV per magnetic atom more, so K = −0.037 MJ/m³, to within about 0.080 from the k-points and their smearing.", "Orbital moments within atomic spheres, in second variation, with the spins along [−0.03 0.03 1] and then along [1 −1 0.02], and positive where parallel to the atom's spin: Ag 0.012 and 0.011; Br1 0.015 and 0.017; Br2 0.002 and 0.002 μB.", "The remaining notes are on the crystal's structure and ground state.", "The crystal's relaxation began in space group C2/m with 12 atoms in the primitive cell, and ended within 0.03 Å of the higher symmetry of space group R-3m.", "The magnetic order is undecided, since a rougher run with opposed spins, which are slight within the atomic spheres, ended near or below parallel spins and wasn't followed up.", "The ground state's Fermi level lies less than 0.1 eV below a gap of about 3.1 eV, with 1 hole between them for every 12 atoms."]}, "run_times": {"this_property": ["r²SCAN single point with force-theorem magnetic anisotropy, 2 runs (12 atoms, 5×5×5 k-mesh, spin-polarised): 79 s and 6.0 min (10×10×10 k-mesh for the non-self-consistent bands) on 16 vCPUs (Intel Xeon).", "pymatgen, Ewald sums of magnetic dipoles: 1 s on 4 vCPUs (AMD EPYC).", "Together these used 1.9 vCPU-hours."]}}